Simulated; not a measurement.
{"material": "amorphous As₂₉Se₅₃Te₁₈", "nominal_atomic_percent": {"As": 29.0, "Se": 53.0, "Te": 18.0}, "how_its_cells_were_made": "A learned potential (a NEP) cooled 6 melts of about 100 atoms (starting temperature 1200 K) at 0.7 K/ps, under 0.3 GPa, and another, PET-MAD, annealed them. VASP, in r²SCAN+rVV10 without spin, then relaxed each glass's atoms and volume at 0 K. The melts were cooled under a load, which was chosen to bring six trial glasses near their measured densities. So fast a quench leaves more disorder than a real glass has, and the composition may really crystallise or unmix.", "cell": "Number 4 of 6. One cell's values scatter about the glass's.", "atoms_in_the_cell": {"As": 30, "Se": 54, "Te": 18}, "structure": {"method": "A learned potential's quench, last relaxed in r²SCAN+rVV10 by our DFT code.", "cubic_cell_side_angstrom": 14.5, "positions_angstrom": {"As": [[2.68, 1.18, 0.78], [8.41, 4.94, 7.72], [13.73, 3.71, 6.62], [13.67, 0.97, 9.41], [8.93, 1.6, 13.21], [12.66, 8.38, 6.47], [3.92, 6.2, 0.91], [3.65, 7.05, 12.21], [3.25, 8.34, 3.66], [4.05, 3.25, 12.81], [0.7, 2.33, 3.63], [5.52, 8.77, 10.2], [12.7, 6.85, 8.44], [7.34, 13.15, 4.19], [9.23, 7.5, 5.13], [10.8, 10.21, 3.25], [0.75, 6.01, 10.78], [0.42, 10.96, 5.66], [3.11, 3.2, 6.24], [6.71, 0.54, 13.85], [11.59, 10.53, 12.31], [11.96, 1.95, 12.47], [3.89, 9.71, 6.66], [13.12, 13.12, 3.59], [2.55, 0.79, 9.25], [6.37, 3.84, 4.21], [14.18, 8.31, 3.17], [0.37, 9.01, 13.25], [9.52, 1.97, 3.92], [8.67, 4.28, 1.33]], "Se": [[4.14, 2.83, 4.07], [2.8, 6.09, 3.08], [0.52, 6.26, 8.37], [9.21, 7.59, 12.5], [4.93, 13.35, 4.25], [2.48, 11.69, 6.67], [10.2, 10.17, 0.94], [1.19, 3.03, 1.41], [6.59, 5.28, 2.19], [13.6, 0.35, 11.72], [9.23, 1.35, 9.72], [11.57, 3.18, 10.31], [10.63, 12.68, 12.75], [10.83, 12.51, 4.13], [7.07, 10.06, 8.95], [9.81, 6.41, 1.39], [5.68, 0.23, 11.7], [2.21, 12.18, 13.95], [12.56, 1.73, 6.11], [2.32, 1.53, 12.96], [13.69, 10.22, 7.6], [5.5, 2.47, 0.12], [11.78, 5.06, 7.1], [7.23, 1.81, 3.21], [0.97, 2.64, 9.37], [9.49, 0.98, 6.17], [5.37, 2.42, 10.96], [8.66, 3.98, 13.42], [14.38, 4.46, 4.32], [2.19, 8.13, 5.82], [13.88, 11.17, 12.57], [7.69, 11.14, 5.52], [7.42, 14.33, 6.28], [2.01, 6.21, 13.82], [4.93, 10.57, 11.81], [3.61, 8.56, 8.77], [7.44, 5.52, 9.84], [4.67, 4.54, 7.45], [0.57, 8.43, 10.92], [0.74, 13.67, 8.91], [11.08, 10.24, 9.93], [3.16, 5.51, 10.44], [13.85, 6.54, 1.41], [4.49, 8.51, 0.79], [1.56, 9.48, 2.32], [9.66, 4.25, 4.6], [10.29, 8.94, 6.76], [7.36, 6.7, 6.42], [5.72, 5.96, 12.82], [9.68, 0.68, 0.8], [14.14, 13.29, 5.75], [13.19, 3.8, 13.48], [3.57, 0.96, 7.01], [13.0, 10.17, 2.24]], "Te": [[8.22, 11.87, 12.54], [8.61, 13.48, 9.69], [12.25, 0.15, 0.52], [7.44, 9.14, 3.93], [11.52, 5.26, 2.96], [12.68, 1.26, 3.25], [4.6, 11.35, 2.72], [0.83, 13.72, 0.98], [5.51, 12.06, 8.18], [7.77, 10.96, 0.77], [6.88, 8.16, 13.8], [12.64, 7.69, 13.99], [4.55, 12.72, 0.3], [6.7, 2.96, 7.36], [3.57, 11.94, 10.18], [8.93, 7.63, 10.0], [12.1, 5.32, 11.72], [11.03, 12.43, 8.68]]}}, "density": {"method": "The volume that VASP's r²SCAN+rVV10 gave after the learned potential's quench.", "known_error": "It was about 4% under the measured density in 32 chalcogenide glasses and films.", "g_per_cm3": 4.8}, "thermal_conductivity": {"method": "Calculated by the harmonic theory of Allen and Feldman, in r²SCAN+rVV10 without spin, by our plane-wave PAW DFT code. That relaxed the cell's atoms again at its volume, to 0.003 eV/Å, and found its force constants by perturbation theory, at 300 eV and Γ. They were interpolated to 4×4×4 wavevectors. The long-ranged forces of the Born charges are left out in this cell, where the filled and empty levels at that k-point, which may be a defect's, lie within 0.5 eV, and the levels there are smeared by 0.05 eV. A mode's diffusivity sums its couplings to the others by the heat flux, and we gave that sum's delta function a Gaussian's standard deviation of 0.34 meV, which is four spacings of the lower half of the modes. The modes have Bose–Einstein statistics, and the structure is frozen at every temperature. Anharmonicity, the long free paths of sound waves, any electrons' heat and a film's interfaces are left out.", "known_error": "It usually reads low, and it failed its check on changes. For about 35 chalcogenide glasses and films at room temperature, it gave a median of about 0.75 of the measured value, and 0.6 to 1.15 for eight in ten. Most bulk selenides read about 0.7, as did Ge₂Sb₂Te₅, the best-measured film, while one laboratory's films and two Te-rich glasses mostly read high. It followed the changes among bulk Ge–Ga–Se glasses, but among like tellurides it did worse than assuming none. Other temperatures are unchecked, and many such glasses soften or crystallise below 600 K.", "at_300_k_w_per_m_k": 0.152, "along_x_y_and_z_at_300_k_w_per_m_k": [0.168, 0.127, 0.159], "by_temperature_w_per_m_k": {"100 K": 0.141, "150 K": 0.147, "200 K": 0.15, "250 K": 0.151, "300 K": 0.152, "400 K": 0.152, "500 K": 0.153, "600 K": 0.153}}, "run_times": ["r²SCAN+rVV10 relaxation, perturbation theory and Allen–Feldman sums in our DFT code (102 atoms): 1,211 s on 16 vCPUs (AMD EPYC)."]}